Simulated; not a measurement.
{"material": "amorphous B₅₀Y₂₈Mg₂₂ oxide", "family": "silicate glasses and oxynitrides", "design": {"base": "B", "second": "Mg", "second_percent": 22, "third": "Y", "third_percent": 28, "fourth": null, "fourth_percent": 0, "nitrogen": 0}, "nominal_atomic_percent": {"B": 20.92, "Mg": 9.21, "O": 58.16, "Y": 11.72}, "method": "One cell of this glass, which learned potentials quenched from the melt and DFT then relaxed. One cell's values scatter about the glass's. Springs kept the hot anions from pairing. So fast a quench leaves more disorder than a real glass has, and the composition may really crystallise or unmix. VASP then calculated the cells in r²SCAN+rVV10 at one k-point, without spin. A cell counts as relaxed if no force is over 0.15 eV/Å. A learned potential proposes how the ions follow a strain or a field, and directions in which it slides are pinned. That can leave one cell's modulus a fifth too high. The moduli are Voigt's averages, an upper bound. Neighbours are counted within 1.32 times the cation's usual distance to its three nearest anions, and their means are over the cations. The mean bond length averages each kind of bond's median. The formation energy is from the elements' crystals and molecules, whose runs had their own cutoff and k-meshes, with no correction. The electrons' responses are plain r²SCAN's. The spectrum is of independent electrons on a finer mesh, with the empty bands raised by HSE06's shift. Tauc's line is fitted where α is 30,000 to 200,000 per cm, and no gap is given where it ends well below the cells' lowest transitions. The index is at 633 nm, from ε∞ in a finite field, with that spectrum's dispersion.", "check_against_measurements": {"summary": "Against measurements on dense films and bulk glasses of oxides and oxynitrides, this method's mean error, and its root-mean-square error in a change, were: density 1% low and 5% (45 cases); Young's modulus 18% low and 21% (29 cases); index 1% high and 3% (34 cases); dielectric constant κ 3% low and 37% (76 cases); Tauc gap 13% low and 23% (31 cases, and 1 with no value). Over amorphous materials of all sorts, they were 1% high and 2% for 50 bond lengths, and 1% high and 13% for 53 coordination numbers. No formation energy or thermal conductivity was compared.", "properties": {"density": {"bar": "met", "least_change_taken_as_resolved": "12%"}, "Young's modulus": {"bar": "missed, with an error in a change of 21% (23% among films), against a bar of 11% and 64% for predicting no change", "least_change_taken_as_resolved": "26%"}, "refractive index": {"bar": "missed, with an error in a change of 4.1% among films, against a bar of 3.5% and 19% for predicting no change", "least_change_taken_as_resolved": "7%"}, "dielectric constant κ": {"bar": "missed, with an error in a change of 37% (45% among films), against a bar of 15% and 90% for predicting no change", "least_change_taken_as_resolved": "57%"}, "Tauc gap": {"bar": "missed, with an error in a change of 23%, against a bar of 9% and 39% for predicting no change", "least_change_taken_as_resolved": "26%"}, "mean bond length": {"bar": "missed, with an error in a change of 2.7% among films, against a bar of 2% and 22% for predicting no change", "least_change_taken_as_resolved": "4%"}, "mean coordination number": {"bar": "missed, with an error in a change of 13% (15% among films), against a bar of 10% and 69% for predicting no change", "least_change_taken_as_resolved": "17%"}}}, "atoms_in_the_cell": {"B": 20, "Mg": 9, "O": 57, "Y": 12}, "density_g_per_cm3": 3.565, "youngs_modulus_gpa": 88.764, "mean_coordination": 4.732, "mean_bond_length_angstrom": 1.973, "formation_energy_ev_per_atom": -3.093, "bulk_modulus_gpa": 75.049, "shear_modulus_gpa": 34.065, "failures": [], "structure_from_the_learned_potential": {"cubic_cell_side_angstrom": 10.424, "positions_angstrom": {"B": [[1.422, 5.094, 4.928], [8.423, 9.551, 1.084], [8.001, 5.84, 8.527], [3.698, 2.643, 1.159], [5.896, 6.273, 0.253], [6.015, 10.189, 7.667], [1.001, 4.925, 0.631], [1.299, 2.395, 7.147], [7.702, 10.394, 3.218], [3.898, 6.122, 9.062], [4.432, 0.891, 3.235], [7.766, 5.666, 6.307], [4.059, 7.97, 6.107], [6.4, 2.022, 7.124], [7.787, 3.232, 1.289], [8.868, 7.598, 2.638], [1.278, 9.701, 3.352], [5.186, 6.154, 4.735], [0.146, 0.344, 9.237], [4.363, 10.028, 9.62]], "Mg": [[5.501, 3.128, 3.292], [1.989, 8.445, 8.568], [3.294, 4.987, 2.866], [1.597, 2.471, 3.301], [8.75, 5.824, 0.441], [1.874, 0.145, 0.674], [6.481, 0.724, 0.88], [2.303, 2.588, 9.584], [6.464, 8.363, 9.775]], "O": [[2.569, 1.92, 1.529], [4.903, 6.792, 9.788], [0.382, 6.135, 0.309], [2.935, 8.404, 6.755], [9.043, 8.127, 3.853], [2.343, 3.115, 7.684], [1.535, 1.192, 6.522], [2.659, 6.636, 9.044], [7.279, 3.385, 2.538], [5.221, 9.726, 0.22], [1.086, 4.011, 10.034], [0.026, 2.898, 7.266], [10.247, 2.773, 4.125], [2.288, 4.141, 4.427], [4.349, 6.585, 5.851], [4.208, 4.959, 8.427], [5.313, 2.815, 6.94], [0.315, 7.471, 7.796], [7.09, 5.444, 7.56], [8.944, 6.276, 2.365], [7.889, 9.71, 10.285], [9.369, 9.427, 6.213], [3.842, 10.075, 3.198], [1.507, 8.664, 4.252], [1.226, 0.531, 3.905], [7.962, 6.999, 9.258], [6.702, 9.032, 7.827], [5.413, 1.305, 2.4], [6.503, 5.091, 0.089], [8.349, 6.923, 6.252], [6.028, 7.0, 4.151], [7.24, 2.444, 0.262], [4.222, 3.656, 1.89], [6.728, 9.439, 3.206], [6.439, 0.673, 6.702], [1.195, 9.388, 2.031], [4.861, 8.928, 5.563], [0.49, 9.484, 9.512], [8.279, 0.23, 1.945], [4.026, 1.764, 4.257], [4.916, 4.848, 4.371], [4.135, 2.444, 10.264], [8.966, 8.362, 1.454], [9.031, 4.975, 8.84], [3.27, 6.895, 2.562], [3.041, 9.832, 9.68], [0.507, 5.799, 4.178], [7.371, 2.463, 7.972], [4.914, 0.116, 8.419], [8.085, 0.535, 4.355], [6.327, 7.237, 1.091], [0.78, 1.382, 9.872], [1.598, 5.479, 6.228], [1.539, 4.783, 1.861], [7.864, 4.733, 5.372], [8.994, 3.823, 0.986], [9.49, 0.631, 8.457]], "Y": [[4.973, 8.256, 2.539], [9.24, 2.722, 9.265], [7.28, 8.785, 5.303], [0.849, 5.439, 8.319], [9.06, 8.816, 8.307], [9.007, 4.379, 3.572], [0.074, 7.604, 5.612], [3.748, 4.25, 6.309], [3.024, 10.347, 5.337], [9.847, 1.173, 5.561], [1.168, 7.087, 2.289], [5.76, 3.539, 9.178]]}}, "structure_relaxed_by_dft": {"cubic_cell_side_angstrom": 10.398, "positions_angstrom": {"B": [[1.409, 5.063, 4.921], [8.41, 9.549, 1.068], [7.97, 5.835, 8.511], [3.712, 2.616, 1.158], [5.903, 6.245, 0.267], [5.993, 10.162, 7.64], [0.994, 4.882, 0.649], [1.311, 2.392, 7.136], [7.684, 10.394, 3.201], [3.893, 6.111, 9.048], [4.435, 0.872, 3.236], [7.737, 5.644, 6.295], [4.051, 7.955, 6.11], [6.405, 2.018, 7.078], [7.768, 3.218, 1.284], [8.84, 7.591, 2.619], [1.267, 9.692, 3.342], [5.175, 6.148, 4.719], [0.14, 0.335, 9.206], [4.34, 10.018, 9.595]], "Mg": [[5.49, 3.104, 3.302], [1.971, 8.425, 8.546], [3.293, 4.968, 2.861], [1.541, 2.496, 3.235], [8.734, 5.814, 0.436], [1.853, 0.137, 0.677], [6.458, 0.721, 0.851], [2.312, 2.558, 9.578], [6.434, 8.335, 9.751]], "O": [[2.567, 1.9, 1.513], [4.903, 6.773, 9.78], [0.395, 6.108, 0.327], [2.911, 8.386, 6.741], [9.028, 8.122, 3.834], [2.367, 3.091, 7.678], [1.529, 1.182, 6.512], [2.656, 6.635, 9.036], [7.256, 3.365, 2.535], [5.187, 9.686, 0.227], [1.086, 3.981, 10.011], [0.046, 2.92, 7.259], [10.215, 2.79, 4.138], [2.282, 4.114, 4.419], [4.34, 6.57, 5.84], [4.197, 4.947, 8.408], [5.317, 2.815, 6.898], [0.305, 7.447, 7.786], [7.051, 5.427, 7.551], [8.919, 6.264, 2.35], [7.849, 9.712, 10.249], [9.34, 9.406, 6.191], [3.821, 10.039, 3.197], [1.498, 8.665, 4.26], [1.21, 0.557, 3.877], [7.93, 6.994, 9.245], [6.663, 8.995, 7.81], [5.388, 1.294, 2.366], [6.516, 5.065, 0.088], [8.322, 6.902, 6.245], [6.019, 7.0, 4.14], [7.231, 2.433, 0.244], [4.219, 3.639, 1.894], [6.711, 9.433, 3.175], [6.432, 0.661, 6.67], [1.185, 9.351, 2.024], [4.864, 8.923, 5.59], [0.471, 9.448, 9.501], [8.277, 0.254, 1.935], [4.074, 1.736, 4.285], [4.905, 4.84, 4.348], [4.154, 2.42, 10.233], [8.936, 8.347, 1.43], [9.009, 4.974, 8.821], [3.259, 6.871, 2.556], [3.014, 9.828, 9.64], [0.495, 5.784, 4.172], [7.381, 2.455, 7.926], [4.909, 0.143, 8.406], [8.053, 0.558, 4.349], [6.339, 7.213, 1.102], [0.77, 1.373, 9.855], [1.589, 5.456, 6.22], [1.513, 4.716, 1.89], [7.832, 4.702, 5.365], [8.98, 3.816, 0.986], [9.476, 0.631, 8.403]], "Y": [[4.959, 8.242, 2.512], [9.227, 2.724, 9.234], [7.259, 8.774, 5.282], [0.857, 5.418, 8.303], [9.02, 8.795, 8.276], [8.976, 4.379, 3.558], [0.08, 7.586, 5.607], [3.746, 4.237, 6.29], [3.006, 10.328, 5.332], [9.807, 1.187, 5.561], [1.153, 7.067, 2.294], [5.762, 3.528, 9.134]]}}, "run_times": ["melt and quench on the learned potential PET-MAD-S 1.6 (with VASP's single points, to correct its pressure), 6 runs (98 atoms): 6,324 to 6,522 s each on 4 vCPUs (AMD EPYC).", "r²SCAN+rVV10 relaxation in VASP, 6 runs (98 atoms): 225 to 914 s each on 16 vCPUs (AMD EPYC, Intel Xeon).", "r²SCAN response to a field in VASP, 4 runs (98 atoms): 684 to 1,360 s each on 16 vCPUs (AMD EPYC, Intel Xeon).", "r²SCAN+rVV10 force constants in VASP, 4 runs (98 atoms): 530 to 697 s each on 16 vCPUs (AMD EPYC).", "r²SCAN+rVV10 elastic constants in VASP, 5 runs (98 atoms): 709 to 1,049 s each on 16 vCPUs (AMD EPYC, Intel Xeon).", "HSE06 levels in VASP, 4 runs (98 atoms): 83 to 221 s each on 16 vCPUs (AMD EPYC).", "r²SCAN optical spectrum in VASP, 4 runs (98 atoms): 381 to 600 s each on 16 vCPUs (AMD EPYC, Intel Xeon).", "r²SCAN+rVV10 elastic constants in VASP, with no result: 666 s on 16 vCPUs (Intel Xeon)."]}